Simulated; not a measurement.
{"film": "MoSi2", "face": "tetragonal MoSi₂(110)", "precursor": "MoH2Cp2", "co_reactants": ["SiH2I2"], "abbreviations": {"CpH": "cyclopentadiene, C5H6", "Cp": "cyclopentadienyl, C5H5"}, "about": "A calculated cycle of thermal atomic layer deposition (ALD), in growth on one face of the film itself, so it says nothing of nucleation on another material. Its values are calculated, and use a measurement only where they say so. The precursor and the process may never have been tried, and volatility wasn't calculated. * marks an adsorbed species, (g) a gas and (s) a solid. Formulas show which atoms are joined, and no multiple bonds.", "caveat": "In rev-vdW-DF2's tests of this slab with Cl, CO and an adatom, a finer k-mesh than the energies' moved an energy of adsorption by up to 0.005 eV (0.2%), a wider cell (where the site was the same) by 0.007 eV (0.3%), and more held layers by 0.04 eV (2.1%), where the percentages are of those energies' mean size. The film is taken to be this form of the crystal, though it may grow in another, or be amorphous.", "series": ["Thermal ALD on tetragonal MoSi₂(110) with SiH2I2, in which the metal's precursor changes", "Thermal ALD on tetragonal MoSi₂(110) from MoH2Cp2, in which the co-reactant changes", "Thermal ALD from MoH2Cp2 and SiH2I2, in which the film or its face changes"], "conditions": "MoH2Cp2 at 10 Pa for 2 s, then SiH2I2 at 100 Pa for 10 s, each followed by 5 s in vacuum.", "method": {"slab": "The slab was cut from the crystal at rev-vdW-DF2's lattice (a = 3.215, c = 7.867 Å), and is 6.8 Å thick, with its lowest 50% of atoms held and Mo and Si outermost. In rev-vdW-DF2 its surface energy is 8% above that of the lowest face that was tried, (112), at chemical potentials midway between those of the film's equilibria with its two neighbouring solids.", "dft": "Plane-wave PAW DFT in our DFT code. Each adsorbed fragment and each step was calculated alone on a slab about 11 to 14 Å wide. Learned potentials proposed poses and paths, and rev-vdW-DF2 gave the structures and the adsorbates' harmonic vibrations. r²SCAN+rVV10, optB88-vdW and RPBE are single points on those. optB88-vdW is close kin to rev-vdW-DF2, so their agreement shows little. RPBE has no dispersion, and can leave a molecule unbound on those structures, which acts as a false barrier to its landing, so its kinetics means little for bulky precursors.", "network": "The steps were listed by rule: the loss of each ligand, the scissions of small fragments, chosen transfers of H and of ligands, and the ways to volatile products. A step outside that list may be faster. A metal complex or silane that any of our cycles doses is taken only in the pose in which it lands, even where a step makes it on the face. Some have a form that is lower by 0.2 to about 2 eV, so such a step can be far too slow. A larger ligand breaks down only by the one or two routes that a rough search with the learned potential PET-MAD found easiest, and takes H in one order. That choice matters: for one Ru precursor, adding other cycles' carbon fragments cut the growth 7 to 600 times, and the precursor's own deposition thousands of times.", "rates": "Harmonic transition-state theory, on the adsorbates' own modes less a saddle's lowest, with those under 50 cm⁻¹ raised to that, and ideal gases with their full entropy. There's no tunnelling, and equivalent paths count once. Diffusion and a molecule's landing in its adsorbed state are assumed to have no barrier. An atom joins or leaves a solid, with no barrier, as a bare adatom. On a flat face a lone one usually lies well above the solid, so the last ligand may leave more easily at a real step or island. A metal atom can also do so with one of the face's O, as at a kink, and in a further run with one halogen. Either can give etching, which may or may not be real. Where DFT's layers of a compound film's own elements, or of Al or Zn, gather into islands, atoms also pass straight between those and the solids, which can speed etching as well as growth, though a step's values are a lone adatom's. Other atoms first have to leave theirs.", "simulation": "Our own mean-field rate equations, with 15 sites a nm² and nothing fitted to measurements, ran from the clean face for up to 100 cycles. Residues can go on building up for thousands, so even a growth that isn't marked as still changing may later fall, or stop. By-products never return, one with a metal, Si or B but no C or H leaves no faster than its vapour pressure in that functional allows (where it isn't also a reactant, and the calculated solids and 100 Pa of O2 can make it up; RPBE's is often many powers of ten above the others', and can give false etching), and the face keeps its structure. In a cycle, residues stay on top and block the face, and a solid that their chemical potentials favour is only noted. The precursor was also run by itself, on the steps that all its cycles on this face share, and once more with its metal's carbides, nitrides, oxides and phosphides free to grow and one atomic layer of the film within reach. Any carbon of its own can also become graphite, with no barrier, in a third such run, and in no other. In those three its own O, and its N except on a nitride, are crowded as its other fragments are. No other solid has a surface of its own, so the model can miss the growth of an oxide that ends a real window. The cycles ended sooner only where they repeated exactly, or were very slow to integrate. Any others are marked as still changing if their deposit varied by over 5% plus 0.005 atoms a nm² in the last 30, unless they swing. A swing's mean can depend on the time steps. The metal and each calculated compound of the film's two elements can grow, with no barrier to nucleation or to mixing, though a bare metal atom reaches a compound only through its pure solid, and one atomic layer of the earlier film can react in each cycle, or in the whole of a reactant's run by itself. Many windows rest on that depth. Si or B that nothing takes up stays adsorbed, so its dose limits itself by assumption. Bare foreign adatoms that are under 1e-20 a site name no solid, unless the face also holds islands of them, or bare carbon chains.", "crowding": "A fragment's binding weakens as in DFT's layers of it, or of one with the same two or more atoms other than H, and steeply beyond the densest, which a small cell can make too sharp for a large ligand. Any other, and NH3, is raised by the layer's spreading pressure times its van der Waals footprint, and if it's volatile by at most its binding. Any attraction in DFT's layers is left out, unless single atoms gather into islands. A gas with a calculated vapour pressure counts as volatile above 1e-4 Pa, a sharp switch that can itself start or stop the growth. Only this cycle's own layers lend their curves, so another cycle on this face may crowd the same fragment differently. A molecule that may lie on top of the layer takes almost no room, so one that evaporates slowly can pile up past a layer. A metal complex's saddle is raised as its reactants are, and any other by the mean of its two sides. There are no hydrogen bonds between unlike species, so NH3 and H2O are hindered too much. In 5678 of our rev-vdW-DF2 calculations of a fragment or a saddle in a layer of another, made after this rule was chosen, the mean rise was 0.52 eV, and 0.80 eV by this rule, whose mean error was 0.50 eV (77% of the rises' mean size). 40% of those layers were of O, CO, Cl or F, and 75% on pure metals. A full layer can jam, since a step's products need their whole size in it, which can give a false lack of growth. Growth can be very sensitive to those sizes: making one residue 7% smaller cut one cycle's a hundredfold, and giving fragments that differ only in H their own sizes, in place of one, moved some onsets by over 200 K, in several functionals alike. The model also assumes that H crowds only H, that bare metal atoms crowd only each other, that a co-reactant's own O, N, halogen, Si, B, Al or Zn species crowd only each other (but for O beside a halide or oxide precursor), and that all the rest crowd each other. In DFT's layers those groups do crowd each other. The assumption stands in for a real layer's defects and for reactions on top of it, so the groups' amounts can add up to more than a real face holds. One further run has a single group. Where a layer was calculated in two cells, and its lone fragment binds more strongly in the wider one than in the narrower, that gain is left out, as is any smaller repulsion."}, "checks_against_measurements": ["This model missed our pass mark against published processes (70% of each outcome right, and temperatures within 50 K, better than guessing their median and 75% in order). So did an earlier version, whose cases guided its changes. It ran at its own doses, on flat faces, and is fitted to no case, but wasn't built blind to any. Growth counted, self-limited or not, at any temperature that the paper tried, unless one foreign solid stayed favoured. The figures are rev-vdW-DF2's. Its new cases are too few for a pass. Of 6 processes that grew the metal, it grew it in 3, but all of those are just old cases with one more dose. In 6 that grew an oxide or a nitride, it grew no metal, but nothing else either. For 7 precursors, its temperatures of decomposition were a mean 219 K from the published ones (42% of the absolute temperature; +162 K with its sign), or 120 K (23%; +40 K) if their carbon can become graphite, against 85 K for guessing their median. Many of the published ones are only upper bounds, and one is disputed. On the old cases, which are no test of the changes, it grew the metal in 19 of the 24 that did (RPBE in 4, and rev-vdW-DF2 in 2 if every adsorbate crowds every other), and wrongly in 3 of the 11 that didn't. It was off by 78 K (16%; +58 K) in 18 lowest reported temperatures of growth, against 47 K for guessing, and by 267 K (50%; +255 K) in 8 of decomposition, or 126 K (24%; +37 K) with graphite, against 86 K. Temperatures outside 50 to 650 °C count as those ends, and without graphite 9 of the 15 precursors didn't decompose below 650 °C. Most of the processes that grew the metal burn the ligands of Ru, Rh or Ir, and none confirms the model's growth from a chloride, or of a silicide or an aluminide.", "The model also missed our pass mark on published processes for Co, Cu, Ni, Pt, W and four nitrides, with no silicide or aluminide among them. They were listed beforehand, but the model was then changed after runs on closely related cycles, and a few weren't calculated. In rev-vdW-DF2 it grew the metal in 13 of 15 that did (7 if every adsorbate crowds every other, and 4 in RPBE), though two of those were only a Cu precursor's own decomposition. The count stayed at 13 until more of nitrogen's steps were added, which made it 14, but that came after these results had been seen, so the gain is no test. It grew the metal in just 2 of 12 more that had been set aside as poorer tests. It grew a conducting nitride in 2 of 10 that did, and only from 450 °C. Of 28 that gave an oxide, another nitride or nothing, it wrongly grew the conductor in 11 (4 with that crowding), and nothing in 14. With O₂ or O₃ as the only co-reactant, all 12 processes of Co, Cu, Ni and W really gave oxides, but it gave the metal in 7. It was off by a mean 122 K (23% of the absolute temperature; +89 K with its sign) in 11 lowest reported temperatures of growth, most of all on the nitrides, against 79 K for guessing their median. In 11 temperatures of decomposition, many only bounds and none on Cu or Ni, it was off by 264 K (51%; +264 K), or 135 K (26%; +84 K) with graphite, against 66 K. Those figures count as 650 °C the 2 that didn't grow below that, and the 7 that didn't decompose (1 with graphite).", "Against the tabulated enthalpies of 26 whole reactions of 12 precursors (halides, carbonyls and RuO₄), for each molecule of precursor, the mean absolute error was 1.57 eV (47% of the mean size) in rev-vdW-DF2, 1.59 (47%) in r²SCAN+rVV10, 1.94 (57%) in optB88-vdW and 1.76 (52%) in RPBE. Every one was too far uphill in every method, so the methods' spread doesn't show this error. VASP repeated three of them in all but RPBE, and was a further 0.05 to 0.36 eV uphill (2% to 13% of the error). In rev-vdW-DF2, 93 differences between them of over 0.3 eV (5.1 on average) were 15% off, and 95% had the right sign. So rev-vdW-DF2 missed our pass mark (0.5 eV and 15%). For 3 that burn two precursors' ligands, the mean absolute error was 5.53 eV (8.9% of the mean size) in rev-vdW-DF2, 4.46 (7.1%) in r²SCAN+rVV10, 5.67 (9.1%) in optB88-vdW and 4.88 (7.8%) in RPBE. So rev-vdW-DF2 missed our pass mark (the same).", "Against 15 barriers of small molecules on Ru, Rh, Ir and NiAl, derived from measurements (three are those of functionals that match molecular beams, one of them RPBE), the mean absolute error was 0.41 eV (46% of the mean size) in rev-vdW-DF2, 0.50 (55%) in r²SCAN+rVV10, 0.35 (39%) in optB88-vdW and 0.16 (18%) in RPBE. On average rev-vdW-DF2 put the 7 from the gas 0.56 eV (77%) too low, the 5 splittings on the surface 0.29 eV (31%) too low and the 3 recombinations 0.28 eV (22%) too high. In rev-vdW-DF2, 29 differences between them of over 0.2 eV (0.87 on average) were 58% off, and 86% had the right sign. So rev-vdW-DF2 missed our pass mark (0.2 eV and 25%, with differences under 50% off and 85% right in sign). RPBE met it. Trends between faces are barely tested. No measured case had a halogen, a precursor or a large ligand, or was on Mo or a silicide.", "Against 9 binding energies of H, O and small molecules on Ru, Rh and Ir, derived from measurements, the mean absolute error was 0.33 eV (29% of the mean size) in rev-vdW-DF2, 0.49 (43%) in r²SCAN+rVV10, 0.33 (29%) in optB88-vdW and 0.29 (25%) in RPBE. In rev-vdW-DF2, all of them were too strong. RPBE's error is mostly that of NH₃ and two alkanes, which it binds too weakly or not at all. In rev-vdW-DF2, 7 differences between them of over 0.2 eV (0.61 on average) were 25% off, and 100% had the right sign. So rev-vdW-DF2 missed our pass mark (0.2 eV and 25%, with differences under 50% off and 85% right in sign). Trends between faces are barely tested. No measured case had a halogen, a precursor or a large ligand, or was on Mo or a compound."], "this_network": {"fragments": 84, "steps": {"with a saddle": 109, "with no saddle on their lowest proposed path": 3, "with an estimated top": 5, "dropped, since a fragment of theirs falls apart by itself": 1}, "layers": 13}, "how_steps_are_given": "Each functional's list is the reaction energy and the barrier (electronic, in eV), and log10 of the rate constant per second at 200, 300 and 400 °C. All are for the bare face, and count from reactants that lie apart, so crowding changes them. A rate is the constant times each reactant's coverage, and a landing's is for one site at its dose's pressure. The bonds and the prefactor are rev-vdW-DF2's, and the prefactor goes with the electronic barrier at 300 °C. The lists of fastest steps rank only scissions, chosen transfers and desorption, and not additions or most other reverse steps, which may be faster.", "cycle": {"simulation": "rev-vdW-DF2's at 400 °C", "outcome": "no growth of MoSi2, with solid C favoured", "route": "A closed route for one unit of film, which doesn't run at any useful rate. It's pieced together from the commonest steps in any of that simulation's cycles, with a preference for taking up a co-reactant and for ordinary by-products.", "net": {"reaction": "MoH2Cp2(g) + 5 SiH2I2(g) → MoSi2(s) + 2 cyclo[CH(SiI3)CHCHCHCH](g) + SiI4(g) + 6 H2(g)", "electronic energy, and free energy at 200, 300 and 400 °C with each gas at 1 bar, in eV": {"rev-vdW-DF2": [-1.97, -3.33, -3.58, -3.85], "r²SCAN+rVV10": [-1.76, -3.13, -3.38, -3.64], "optB88-vdW": [-1.64, -3.0, -3.25, -3.52], "RPBE": [-0.96, -2.32, -2.57, -2.84]}, "agreement": "The functionals agree on the sign at 300 °C, where they differ by up to 1.01 eV, or 32% of its mean size.", "by_other_methods": {"about": "Enthalpy at 298 K, partly from measurement. The gases and the solid's free atoms are in each method, in Gaussians, with rev-vdW-DF2's vibrations. The atoms condense by their elements' measured enthalpies of sublimation (CRC Handbook, 2000), and a compound forms from its elements in rev-vdW-DF2. It has no spin–orbit coupling, whose lowering of a heavy atom would put deposition further downhill. No rate or simulation uses it. Against the tabulated enthalpies of 12 reductions of gaseous halides and oxides by H₂, the mean absolute error was 0.46 eV (20% of the mean size) in ωB97M-V, 0.55 (23%) in ωB97M(2) and 0.35 (15%) in CCSD(T). So ωB97M-V missed our pass mark (0.5 eV and 15%). On the 26 reactions by which the slabs' methods were checked, the mean absolute error was 0.72 eV (21% of the mean size) in ωB97M-V, 0.85 (25%) in ωB97M(2) and 0.32 (9.4%) in CCSD(T). On the 3 that burn ligands, the mean absolute error was 1.68 eV (2.7% of the mean size) in ωB97M-V, 1.68 (2.7%) in ωB97M(2) and 0.32 (2.1%) in CCSD(T) (on the 1 that gave a value). No scored case had Rh or Ir.", "enthalpy_at_25_°C_eV": {"CCSD(T)": -2.62, "ωB97M-V": -2.51, "ωB97M(2)": -2.09}}}, "doses": [{"dose": "MoH2Cp2", "sum": "MoH2Cp2(g) + 4 Si* → MoSi2(s) + 2 cyclo[CH(Si)CHCHCHCH]* + H2(g)", "steps": [{"step": "MoH2Cp2(g) → MoH2Cp2*", "rev-vdW-DF2": [-2.82, 0.0, 3.7, 3.7, 3.7], "r²SCAN+rVV10": [-2.84, 0.0, 3.7, 3.7, 3.7], "optB88-vdW": [-2.83, 0.0, 3.7, 3.7, 3.7], "RPBE": [-0.8, 0.0, 3.7, 3.7, 3.7]}, {"step": "MoH2Cp2* → MoH2(Cp)* + (Cp)*", "rev-vdW-DF2": [-0.28, 0.35, 9.3, 10.0, 10.4], "r²SCAN+rVV10": [-0.41, 0.33, 9.6, 10.2, 10.6], "optB88-vdW": [-0.13, 0.31, 9.7, 10.3, 10.7], "RPBE": [-0.17, 0.21, 10.8, 11.2, 11.4], "bonds_at_the_saddle": "Mo–C 2.99 Å", "log10_prefactor": 13.0}, {"step": "MoH2(Cp)* → MoH(Cp)* + H*", "rev-vdW-DF2": [-0.13, 0.37, 9.6, 10.2, 10.7], "r²SCAN+rVV10": [-0.1, 0.36, 9.6, 10.3, 10.7], "optB88-vdW": [-0.17, 0.38, 9.4, 10.1, 10.6], "RPBE": [-0.13, 0.36, 9.7, 10.3, 10.7], "bonds_at_the_saddle": "Mo–H 2.97 Å", "log10_prefactor": 13.4}, {"step": "MoH(Cp)* → Mo(Cp)* + H*", "rev-vdW-DF2": [0.81, 0.81, 5.9, 7.5, 8.6], "r²SCAN+rVV10": [0.91, 0.91, 4.9, 6.6, 7.9], "optB88-vdW": [0.74, 0.74, 6.6, 8.0, 8.9], "RPBE": [0.62, 0.62, 7.6, 8.8, 9.6], "bonds_at_the_saddle": "Mo–H 2.71 Å", "log10_prefactor": 14.6}, {"step": "Mo(Cp)* → Mo(cyclo[CCHCHCHCH])* + H*", "rev-vdW-DF2": [0.33, 0.77, 5.2, 6.4, 7.2], "r²SCAN+rVV10": [0.4, 0.84, 4.5, 5.8, 6.7], "optB88-vdW": [0.39, 0.9, 3.8, 5.2, 6.2], "RPBE": [0.61, 1.07, 2.1, 3.8, 5.0], "bonds_at_the_saddle": "C–H 1.69 Å", "log10_prefactor": 13.2}, {"step": "Mo(cyclo[CCHCHCHCH])* → Mo* + cyclo[CCHCHCHCH]*", "note": "Its top is the highest of several saddles.", "rev-vdW-DF2": [1.36, 1.9, -7.9, -4.4, -1.9], "r²SCAN+rVV10": [1.53, 2.16, -10.7, -6.7, -3.9], "optB88-vdW": [1.37, 1.92, -8.1, -4.5, -2.0], "RPBE": [1.66, 2.28, -11.9, -7.7, -4.7], "bonds_at_the_saddle": "Mo–C 2.91 Å", "log10_prefactor": 12.3}, {"step": "2 H* → H2*", "rev-vdW-DF2": [-0.14, 0.15, 11.0, 11.3, 11.5], "r²SCAN+rVV10": [-0.21, 0.1, 11.5, 11.7, 11.8], "optB88-vdW": [-0.1, 0.22, 10.3, 10.7, 11.0], "RPBE": [-0.2, 0.11, 11.4, 11.6, 11.8], "bonds_at_the_saddle": "H–H 1.38 Å", "log10_prefactor": 12.6}, {"step": "H2* → H2(g)", "rev-vdW-DF2": [0.61, 0.61, 8.6, 9.6, 10.3], "r²SCAN+rVV10": [0.69, 0.69, 7.7, 8.9, 9.7], "optB88-vdW": [9.3, 10.1, 10.7], "RPBE": [0.38, 0.38, 11.1, 11.6, 12.0], "log10_prefactor": 15.0}, {"step": "Mo* → Mo(s)", "reaction_energy_eV": {"rev-vdW-DF2": -1.89, "r²SCAN+rVV10": -2.04, "optB88-vdW": -1.8, "RPBE": -1.8}}, {"step": "5/3 Mo(s) + Si* → 1/3 Mo5Si3(s)", "times": "3/5", "reaction_energy_eV": {"rev-vdW-DF2": -0.68, "r²SCAN+rVV10": -0.79, "optB88-vdW": -0.56, "RPBE": -0.77}}, {"step": "1/7 Mo5Si3(s) + Si* → 5/7 MoSi2(s)", "times": "7/5", "reaction_energy_eV": {"rev-vdW-DF2": -0.23, "r²SCAN+rVV10": -0.28, "optB88-vdW": -0.11, "RPBE": -0.3}}, {"step": "Mo(Cp)* + cyclo[CCHCHCHCH]* → Mo(cyclo[CCHCHCHCH])(Cp)*", "rev-vdW-DF2": [-0.27, 7.7, 8.6, 9.2], "r²SCAN+rVV10": [-0.25, 7.7, 8.6, 9.2], "optB88-vdW": [-0.21, 0.6, 7.2, 8.2, 8.9], "RPBE": [-0.11, 0.74, 5.7, 6.9, 7.8], "bonds_at_the_saddle": "Mo–C 2.90 Å", "log10_prefactor": 13.4}, {"step": "Mo(cyclo[CCHCHCHCH])(Cp)* + H* → MoCp2*", "rev-vdW-DF2": [0.26, 0.64, 6.2, 7.3, 8.1], "r²SCAN+rVV10": [0.21, 0.6, 6.6, 7.6, 8.4], "optB88-vdW": [0.2, 0.6, 6.6, 7.7, 8.4], "RPBE": [0.03, 0.47, 7.9, 8.8, 9.3], "bonds_at_the_saddle": "C–H 1.61 Å", "log10_prefactor": 12.9}, {"step": "MoCp2* → Mo(Cp)* + (Cp)*", "rev-vdW-DF2": [0.05, 0.67, 6.2, 7.5, 8.4], "r²SCAN+rVV10": [0.05, 0.72, 5.7, 7.1, 8.1], "optB88-vdW": [0.05, 0.62, 6.8, 8.0, 8.8], "RPBE": [0.07, 0.77, 5.1, 6.6, 7.6], "bonds_at_the_saddle": "Mo–C 3.08 Å", "log10_prefactor": 13.4}, {"step": "(Cp)* + Si* → cyclo[CH(Si)CHCHCHCH]*", "times": "2", "rev-vdW-DF2": [0.37, 0.7, 6.9, 8.2, 9.2], "r²SCAN+rVV10": [0.37, 0.83, 5.5, 7.1, 8.2], "optB88-vdW": [0.29, 0.61, 7.9, 9.1, 9.9], "RPBE": [0.03, 0.46, 9.5, 10.4, 11.0], "bonds_at_the_saddle": "Si–C 2.51 Å", "log10_prefactor": 14.4}]}, {"dose": "SiH2I2", "sum": "2 cyclo[CH(Si)CHCHCHCH]* + 5 SiH2I2(g) → 2 cyclo[CH(SiI3)CHCHCHCH](g) + SiI4(g) + 5 H2(g) + 4 Si*", "steps": [{"step": "SiH2I2(g) → SiH2I2*", "times": "5", "rev-vdW-DF2": [-2.84, 0.0, 4.7, 4.6, 4.6], "r²SCAN+rVV10": [-2.76, 0.0, 4.7, 4.6, 4.6], "optB88-vdW": [-2.7, 0.0, 4.7, 4.6, 4.6], "RPBE": [-1.42, 0.0, 4.7, 4.6, 4.6]}, {"step": "SiH2I2* → SiHI2* + H*", "times": "5", "rev-vdW-DF2": [0.0, 7.1, 8.1, 8.8], "r²SCAN+rVV10": [0.02, 0.6, 6.5, 7.7, 8.5], "optB88-vdW": [-0.05, 0.48, 7.8, 8.7, 9.3], "RPBE": [0.02, 7.0, 8.1, 8.8], "bonds_at_the_saddle": "Si–H 3.36 Å", "log10_prefactor": 12.9}, {"step": "SiHI2* → SiHI* + I*", "times": "5", "rev-vdW-DF2": [0.15, 0.22, 10.5, 11.0, 11.2], "r²SCAN+rVV10": [0.12, 0.25, 10.3, 10.7, 11.1], "optB88-vdW": [0.12, 0.19, 10.9, 11.2, 11.5], "RPBE": [0.08, 0.23, 10.5, 10.9, 11.2], "bonds_at_the_saddle": "Si–I 4.22 Å", "log10_prefactor": 12.9}, {"step": "SiHI* → SiI* + H*", "times": "5", "note": "Its top isn't a converged saddle, but is held where a learned potential's was. In DFT further bonds parted beyond its top.", "rev-vdW-DF2": [-0.14, 0.0, 13.0, 13.0, 12.9], "r²SCAN+rVV10": [-0.15, 0.04, 12.6, 12.6, 12.6], "optB88-vdW": [-0.13, 0.02, 12.8, 12.7, 12.7], "RPBE": [-0.13, 0.06, 12.3, 12.3, 12.4], "log10_prefactor": 13.0}, {"step": "SiI* → Si* + I*", "times": "4", "note": "Its lowest proposed path had no saddle. Any further barrier is the height of a pose on that path over the lowest one.", "rev-vdW-DF2": [-0.36, 0.03, 11.9, 12.0, 12.0], "r²SCAN+rVV10": [-0.42, 0.0, 12.3, 12.2, 12.2], "optB88-vdW": [-0.4, 0.04, 11.8, 11.9, 11.9], "RPBE": [-0.36, 0.08, 11.4, 11.5, 11.6], "log10_prefactor": 12.2}, {"step": "cyclo[CH(Si)CHCHCHCH]* + I* → cyclo[CH(SiI)CHCHCHCH]*", "times": "2", "note": "Its lowest proposed path had no saddle. Any further barrier is the height of a pose on that path over the lowest one.", "rev-vdW-DF2": [-0.3, 0.01, 12.2, 12.2, 12.2], "r²SCAN+rVV10": [-0.24, 0.09, 11.4, 11.5, 11.7], "optB88-vdW": [-0.17, 0.04, 11.9, 12.0, 12.1], "RPBE": [0.18, 0.19, 9.8, 10.1, 10.4], "log10_prefactor": 12.3}, {"step": "cyclo[CH(SiI)CHCHCHCH]* + I* → cyclo[CH(SiI2)CHCHCHCH]*", "times": "2", "rev-vdW-DF2": [0.24, 4.7, 6.0, 6.9], "r²SCAN+rVV10": [0.19, 0.73, 4.4, 5.8, 6.8], "optB88-vdW": [0.21, 0.74, 4.3, 5.7, 6.7], "RPBE": [0.07, 0.76, 4.2, 5.6, 6.6], "bonds_at_the_saddle": "Si–I 3.52 Å", "log10_prefactor": 12.3}, {"step": "cyclo[CH(SiI2)CHCHCHCH]* + I* → cyclo[CH(SiI3)CHCHCHCH]*", "times": "2", "rev-vdW-DF2": [1.5, 1.68, -4.8, -1.6, 0.7], "r²SCAN+rVV10": [1.64, 1.87, -6.8, -3.2, -0.7], "optB88-vdW": [1.34, 1.61, -4.0, -0.9, 1.2], "RPBE": [0.94, 1.63, -4.2, -1.1, 1.1], "bonds_at_the_saddle": "Si–I 3.38 Å", "log10_prefactor": 13.2}, {"step": "cyclo[CH(SiI3)CHCHCHCH]* → cyclo[CH(SiI3)CHCHCHCH](g)", "times": "2", "rev-vdW-DF2": [3.01, 3.01, -12.9, -7.5, -3.7], "r²SCAN+rVV10": [2.89, 2.89, -11.7, -6.5, -2.9], "optB88-vdW": [3.03, 3.03, -13.2, -7.7, -3.9], "RPBE": [1.17, 1.17, 6.6, 8.6, 10.0], "log10_prefactor": 18.9}, {"step": "SiI* + I* → SiI2*", "rev-vdW-DF2": [0.23, 0.24, 9.9, 10.4, 10.7], "r²SCAN+rVV10": [0.4, 0.4, 8.3, 9.0, 9.5], "optB88-vdW": [0.27, 0.28, 9.5, 10.0, 10.4], "RPBE": [0.38, 0.39, 8.3, 9.1, 9.6], "bonds_at_the_saddle": "I–Si 3.06 Å", "log10_prefactor": 12.5}, {"step": "SiI2* + I* → SiI3*", "rev-vdW-DF2": [0.27, 0.54, 6.8, 7.8, 8.5], "r²SCAN+rVV10": [0.19, 0.6, 6.2, 7.3, 8.1], "optB88-vdW": [0.27, 0.53, 6.9, 7.9, 8.6], "RPBE": [0.07, 0.56, 6.6, 7.6, 8.4], "bonds_at_the_saddle": "Si–I 2.93 Å", "log10_prefactor": 12.6}, {"step": "SiI3* + I* → SiI4*", "rev-vdW-DF2": [0.84, 1.14, 0.1, 2.2, 3.7], "r²SCAN+rVV10": [0.88, 1.19, -0.5, 1.7, 3.3], "optB88-vdW": [0.8, 1.08, 0.6, 2.6, 4.1], "RPBE": [0.85, 1.13, 0.2, 2.3, 3.7], "bonds_at_the_saddle": "I–Si 3.81 Å", "log10_prefactor": 12.2}, {"step": "SiI4* → SiI4(g)", "rev-vdW-DF2": [3.22, 3.22, -16.5, -10.7, -6.7], "r²SCAN+rVV10": [3.08, 3.08, -15.0, -9.5, -5.6], "optB88-vdW": [3.24, 3.24, -16.7, -10.8, -6.8], "RPBE": [1.49, 1.49, 2.0, 4.5, 6.3], "log10_prefactor": 17.6}, {"step": "2 H* → H2*", "times": "5", "values": "as above"}, {"step": "H2* → H2(g)", "times": "5", "values": "as above"}]}]}, "competing_reactions": {"fastest_steps_of_each_reactant_and_ligand": {"MoH2Cp2*": [{"step": "MoH2Cp2* → MoHCp2* + H*", "rev-vdW-DF2": [0.33, 0.34, 9.7, 10.3, 10.7], "r²SCAN+rVV10": [0.35, 0.37, 9.3, 10.0, 10.5], "optB88-vdW": [0.32, 0.34, 9.7, 10.3, 10.7], "RPBE": [0.31, 0.33, 9.7, 10.3, 10.7], "bonds_at_the_saddle": "Mo–H 2.90 Å", "log10_prefactor": 13.3}, {"step": "MoH2Cp2* → MoH2(cyclo[CCHCHCHCH])(Cp)* + H*", "rev-vdW-DF2": [-0.8, 0.43, 9.7, 10.2, 10.6], "r²SCAN+rVV10": [-0.79, 0.52, 8.7, 9.4, 9.9], "optB88-vdW": [-0.66, 0.53, 8.5, 9.3, 9.8], "RPBE": [-0.66, 0.61, 7.7, 8.6, 9.2], "bonds_at_the_saddle": "C–H 1.53 Å", "log10_prefactor": 14.0}, {"step": "MoH2Cp2* → MoH2(Cp)* + (Cp)*", "values": "as above"}, {"step": "MoH2Cp2* → MoH2Cp2(g)", "rev-vdW-DF2": [2.82, 2.82, -12.8, -7.5, -3.9], "r²SCAN+rVV10": [2.84, 2.84, -13.0, -7.7, -4.0], "optB88-vdW": [2.83, 2.83, -12.9, -7.6, -4.0], "RPBE": [0.8, 0.8, 8.8, 10.3, 11.3], "log10_prefactor": 17.3}], "SiH2I2*": [{"step": "SiH2I2* → SiH2I* + I*", "note": "In DFT further bonds parted beyond its top.", "rev-vdW-DF2": [-0.01, 0.17, 10.6, 11.0, 11.2], "r²SCAN+rVV10": [-0.07, 0.16, 10.7, 11.0, 11.3], "optB88-vdW": [-0.14, 0.17, 10.7, 11.0, 11.3], "RPBE": [-0.19, 0.18, 10.6, 10.9, 11.1], "bonds_at_the_saddle": "Si–I 2.96 Å", "log10_prefactor": 12.5}, {"step": "SiH2I2* → SiHI2* + H*", "values": "as above"}, {"step": "SiH2I2* → SiH2I2(g)", "rev-vdW-DF2": [2.84, 2.84, -13.0, -7.8, -4.2], "r²SCAN+rVV10": [2.76, 2.76, -12.1, -7.0, -3.6], "optB88-vdW": [2.7, 2.7, -11.5, -6.6, -3.1], "RPBE": [1.42, 1.42, 2.1, 4.7, 6.4], "log10_prefactor": 17.2}], "(Cp)*": [{"step": "(Cp)* → cyclo[CCHCHCHCH]* + H*", "rev-vdW-DF2": [-0.03, 0.89, 6.3, 7.7, 8.7], "r²SCAN+rVV10": [-0.01, 0.97, 5.5, 7.0, 8.1], "optB88-vdW": [-0.03, 0.95, 5.7, 7.2, 8.3], "RPBE": [0.02, 0.93, 5.9, 7.4, 8.4], "bonds_at_the_saddle": "C–H 1.75 Å", "log10_prefactor": 15.6}]}, "the_precursor_alone": {"about": "One dose and purge of the precursor on the clean face at 400 °C, in rev-vdW-DF2's simulation.", "gases_given_off_less_taken_up_per_nm2": {"H2(g)": 5.6, "MoH2Cp2(g)": -2.3}, "left_on_each_nm2": {"Mo(cyclo[CCHCHCHCH])*": 2.1, "cyclo[CCCHCHCH]*": 1.9, "Si*": 0.91, "cyclo[CH(Si)CHCHCHCH]*": 0.29, "CCHCHC*": 0.22, "C2*": 0.074}, "one_of_its_routes": "MoH2Cp2(g) → Mo(cyclo[CCHCHCHCH])* + cyclo[CCCHCHCH]* + 5/2 H2(g)", "steps": [{"step": "MoH2Cp2(g) → MoH2Cp2*", "values": "as above"}, {"step": "MoH2Cp2* → MoH2(cyclo[CCHCHCHCH])(Cp)* + H*", "values": "as above"}, {"step": "MoH2(cyclo[CCHCHCHCH])(Cp)* → MoH2(Cp)* + cyclo[CCHCHCHCH]*", "rev-vdW-DF2": [0.48, 1.71, -4.2, -1.1, 1.1], "r²SCAN+rVV10": [0.37, 1.75, -4.6, -1.4, 0.8], "optB88-vdW": [0.51, 1.59, -3.0, -0.1, 2.0], "RPBE": [0.51, 1.54, -2.4, 0.4, 2.4], "bonds_at_the_saddle": "Mo–C 3.23 Å", "log10_prefactor": 13.9}, {"step": "MoH2(Cp)* → MoH(Cp)* + H*", "values": "as above"}, {"step": "MoH(Cp)* → Mo(Cp)* + H*", "values": "as above"}, {"step": "Mo(Cp)* → Mo(cyclo[CCHCHCHCH])* + H*", "values": "as above"}, {"step": "cyclo[CCHCHCHCH]* → cyclo[CCCHCHCH]* + H*", "rev-vdW-DF2": [-0.57, 0.56, 9.8, 10.5, 11.1], "r²SCAN+rVV10": [-0.64, 9.9, 10.6, 11.2], "optB88-vdW": [-0.56, 9.9, 10.7, 11.2], "RPBE": [-0.45, 0.48, 10.6, 11.2, 11.7], "bonds_at_the_saddle": "C–H 1.66 Å", "log10_prefactor": 15.5}, {"step": "2 H* → H2*", "times": "5/2", "values": "as above"}, {"step": "H2* → H2(g)", "times": "5/2", "values": "as above"}]}, "by_thermodynamics": {"about": "Each reactant's most favourable overall reaction by itself or with the film, whatever its rate, among the calculated solids and this network's gases, by rev-vdW-DF2's free energy at 300 °C.", "MoH2Cp2": {"reaction": "2 MoSi2(s) + MoH2Cp2(g) → 3 MoC(s) + 4 SiC(s) + 3 CH4(g)", "electronic energy, and free energy at 200, 300 and 400 °C with each gas at 1 bar, in eV": {"rev-vdW-DF2": [-5.44, -6.57, -6.76, -6.95], "r²SCAN+rVV10": [-5.77, -6.89, -7.08, -7.28], "optB88-vdW": [-6.06, -7.18, -7.37, -7.57], "RPBE": [-3.39, -4.51, -4.71, -4.9]}, "agreement": "The functionals agree on the sign at 300 °C, where they differ by up to 2.66 eV, or 41% of its mean size."}, "SiH2I2": {"reaction": "SiH2I2(g) → 1/2 Si(s) + 1/2 SiI4(g) + H2(g)", "electronic energy, and free energy at 200, 300 and 400 °C with each gas at 1 bar, in eV": {"rev-vdW-DF2": [-0.11, -0.29, -0.32, -0.35], "r²SCAN+rVV10": [-0.06, -0.24, -0.27, -0.3], "optB88-vdW": [-0.1, -0.27, -0.3, -0.34], "RPBE": [0.06, -0.11, -0.14, -0.17]}, "agreement": "The functionals agree on the sign at 300 °C, where they differ by up to 0.18 eV, or 70% of its mean size."}}, "decomposition_in_the_gas": {"method": "Single points in Gaussian bases in our DFT code, on PBE0-D3(BJ) structures, for the single steps that a search with the learned potential OrbMol-v2 found likeliest. Saddles have transition-state theory's rates, and bonds that break without one a ceiling, from rejoining at every collision. The rates are for 10 Pa of the vapour in 100 Pa of N2, and are forward ones alone, so less is lost where the products rejoin. Surfaces, chains and routes of several steps aren't counted, and can be far faster. Against 5 measured rates of silanes' and aluminium alkyls' eliminations at high pressure, the rates were off by a mean factor of 18.1 in ωB97M-V, 19.8 in PBE0-D3(BJ) and 86.0 in r²SCAN-D4. As free-energy barriers, in ωB97M-V, 8 differences between them of over 0.2 eV (0.68 on average) were 29% off, and 100% had the right sign. So ωB97M-V missed our pass mark (tenfold, with differences under 50% off and 85% right in sign). No transition metal's rate was checked, nor the slowing at low pressure. These rates aren't in the simulation.", "MoH2Cp2": {"fastest_at_400_°C": "MoH2Cp2 → MoCp2 + H2", "doubts": ["Some of these results are doubtful; see the notes after them."], "log10 of a ceiling on the calculated channels' forward rate per second at 200, 300 and 400 °C": {"ωB97M-V": [-1.3, 1.6, 3.7], "PBE0-D3(BJ)": [-1.9, 1.2, 3.3], "r²SCAN-D4": [-2.4, 0.8, 3.0], "ωB97M(2)": [-4.0, -0.6, 1.8]}, "notes_on_the_results": {"doubts": ["The fastest channel, MoH2Cp2 → MoCp2 + H2, needs a change of spin, so its real rate may be lower by many powers of ten.", "CCSD(T)'s barrier of MoH2Cp2 → MoCp2 + H2 isn't given, as its restricted orbitals can't hold opposed spins."]}}, "SiH2I2": {"fastest_at_400_°C": "SiH2I2 → SiHI + HI", "log10 of the calculated channels' forward rate per second at 200, 300 and 400 °C": {"ωB97M-V": [-13.2, -8.7, -5.7], "PBE0-D3(BJ)": [-14.2, -9.5, -6.2], "r²SCAN-D4": [-14.1, -9.3, -6.1], "ωB97M(2)": [-13.8, -9.3, -6.1], "CCSD(T)": [-13.5, -9.0, -5.8]}}}}, "simulated_growth": {"about": "Simulated every 25 °C. Growth is the metal's atoms a nm² in the last cycle, and counts from 0.15. It's unlimited, as in chemical vapour deposition, if it's over 30 or if a dose of the precursor by itself still deposits over a quarter as much after 200 to 1,900 s of it, on the shared steps, which lack any traps or routes that this cycle's add. That deposit may then still be changing, by tenfold or more. What one reactant deposits otherwise is named at about that share, and etching is a net loss of the metal. Such rates assume an endless supply of gas. Self-limited growth needn't be saturated, since the cycle may clear the residues that stop a reactant by itself. A window is where growth is self-limited, the metal's share of the deposit is within 9 at.% of the film's, the precursor doesn't go on depositing with its residues, and no foreign solid is named. One is named only if it's favoured at the end of every dose (in unlimited growth, of the precursor's), among the elements and the incomplete set of compounds, nearly all binary, that were calculated. The face also has to hold over one atom a nm² of each of its foreign elements, even if only in whole ligands, so a solid may be favoured within a window too. Of several, the one that gains most for each of its atoms is named, though another may be more stable. All four functionals put every checked deposition from a halide, a carbonyl or RuO4 too far uphill, by about half of its enthalpy's mean size, so a lack of growth, or etching, may be false even where they agree.", "doubt": "As the precursor lands, a ligand already lets go of much of its hold on the metal, so its binding includes that, and its first barriers aren't those of the whole molecule. Whether a search finds such a form is partly chance, and can make similar precursors' binding differ by over 2 eV. The precursor's carbon has no sink in the model's main runs, so any that stays shuts the face, and limits the growth by assumption. A lack of deposition by the precursor alone, or a window's upper end, is therefore no sign that it's stable. In the other limit, if its carbon can also become graphite with no barrier, which may be too easy, the precursor alone first goes on depositing at 575 °C in rev-vdW-DF2. Only bare C atoms and chains become graphite, so any other fragments can jam the face, and delay that by over 100 K.", "rev-vdW-DF2": {"outcomes": {"50 °C": "no growth of MoSi2", "75 to 125 °C": "no growth of MoSi2, with solid SiC favoured", "150 to 650 °C": "no growth of MoSi2, with solid C favoured"}, "°C": [100, 150, 200, 250, 300, 350, 400], "Mo in a cycle": [0, 0, 0, 0, 0, 0.0067, 0], "Si in a cycle": [0, 0, 0, 0, 0, 0.013, 0], "Mo from the precursor alone, with no sink for its carbon": [0, 0, 0, 0, 0, 0.011, 0.015], "Mo from the precursor alone, if its residues can form solids, and its carbon graphite, with no barrier": [0, 0, 0, 0, 0, 0.012, 0.016], "still_changing_in_the_last_cycle": "350 °C", "C left in broken ligands by its first dose": [10, 12, 13, 13, 17, 23, 23], "at_400_°C_where_the_cycles_give_no_growth": {"left_on_each_nm2": {"Si*": 14, "cyclo[CCCHCHCH]*": 3.6, "CCHCHC*": 0.77, "C2*": 0.071}}}, "r²SCAN+rVV10": {"outcomes": {"50 to 75 °C": "no growth of MoSi2", "100 to 175 °C": "no growth of MoSi2, with solid SiC favoured", "200 to 650 °C": "no growth of MoSi2, with solid C favoured"}, "°C": [100, 150, 200, 250, 300, 350, 400], "Mo in a cycle": [0, 0, 0, 0, 0, 0, 0.0055], "Si in a cycle": [0, 0, 0, 0, 0, 0, 0.011], "Mo from the precursor alone, with no sink for its carbon": [0, 0, 0, 0, 0, 0, 0], "Mo from the precursor alone, if its residues can form solids, and its carbon graphite, with no barrier": [0, 0, 0, 0, 0, 0, 0], "still_changing_in_the_last_cycle": "425 to 450 °C", "C left in broken ligands by its first dose": [17, 17, 18, 25, 26, 27, 25], "at_400_°C_where_the_cycles_give_no_growth": {"left_on_each_nm2": {"Si*": 14, "cyclo[CCCHCHCH]*": 2.2, "Mo(cyclo[CCHCHCHCH])*": 1.9, "CCHCHC*": 0.21}, "most_limiting_step": "None was confirmed. Making Mo(cyclo[CCHCHCHCH])* → Mo* + cyclo[CCHCHCHCH]* ten times faster both ways raises the growth a few cycles later from 0.0054 to 0.044, the most of 16 tried that pile up no residue, but that gain fades. Over the last 20 of 200 more cycles the mean growth is 0.00022 with that haste, and 0.0032 without. No other step was followed so long."}}, "optB88-vdW": {"outcomes": {"50 to 100 °C": "no growth of MoSi2, with solid SiC favoured", "125 to 650 °C": "no growth of MoSi2, with solid C favoured"}, "°C": [100, 150, 200, 250, 300, 350, 400], "Mo in a cycle": [0, 0, 0, 0, 0, 0.0079, 0], "Si in a cycle": [0, 0, 0, 0, 0, 0.016, 0], "Mo from the precursor alone, with no sink for its carbon": [0, 0, 0, 0, 0, 0.0093, 0.019], "Mo from the precursor alone, if its residues can form solids, and its carbon graphite, with no barrier": [0, 0, 0, 0, 0, 0.0096, 0.021], "still_changing_in_the_last_cycle": "350 to 375 °C", "C left in broken ligands by its first dose": [18, 22, 22, 22, 23, 23, 23], "at_400_°C_where_the_cycles_give_no_growth": {"left_on_each_nm2": {"Si*": 14, "cyclo[CCCHCHCH]*": 3.7, "CCHCHC*": 0.64, "C2*": 0.078}}}, "RPBE": {"outcomes": {"50 to 650 °C": "no growth of MoSi2, with solid C favoured"}, "°C": [100, 150, 200, 250, 300, 350, 400], "Mo in a cycle": [0, 0, 0, 0, 0, 0, 0], "Si in a cycle": [0, 0, 0, 0, 0, 0, 0], "Mo from the precursor alone, with no sink for its carbon": [0, 0, 0, 0, 0, 0, 0], "Mo from the precursor alone, if its residues can form solids, and its carbon graphite, with no barrier": [0, 0, 0, 0, 0, 0, 0], "still_changing_in_the_last_cycle": "475 to 500 °C", "C left in broken ligands by its first dose": [11, 12, 12, 12, 12, 11, 10], "at_400_°C_where_the_cycles_give_no_growth": {"left_on_each_nm2": {"Si*": 14, "CCHCHC*": 1.4, "Mo(cyclo[CCHCHCHCH])*": 1.3, "C2*": 0.56}, "most_limiting_step": "The face is still slowly filling with C, of which the doses remove less than they bring."}}, "rev-vdW-DF2, if every adsorbate crowds every other": {"50 to 100 °C": "no growth of MoSi2", "125 to 650 °C": "no growth of MoSi2, with solid C favoured"}, "rev-vdW-DF2, if a metal atom can join or leave the film with one halogen, as at a kink": {"50 °C": "no growth of MoSi2", "75 to 125 °C": "no growth of MoSi2, with solid SiC favoured", "150 to 650 °C": "no growth of MoSi2, with solid C favoured"}}, "one_simulated_cycle": {"about": "Cycle 100 of rev-vdW-DF2's simulation at 400 °C, on each nm². Only the largest amounts are given.", "doses": [{"dose": "MoH2Cp2", "gases_given_off_less_taken_up": {}, "left_after_its_purge": {"Si*": 14, "cyclo[CCCHCHCH]*": 3.6, "CCHCHC*": 0.77, "C2*": 0.071}, "change_in_solids": {}}, {"dose": "SiH2I2", "gases_given_off_less_taken_up": {"SiH2I2(g)": -0.021, "H2(g)": 0.021, "SiI2(g)": 0.021}, "left_after_its_purge": {"Si*": 14, "cyclo[CCCHCHCH]*": 3.6, "CCHCHC*": 0.77, "C2*": 0.071}, "change_in_solids": {}}]}, "simulated_window_up_to_400_°C": {"rev-vdW-DF2": "none", "r²SCAN+rVV10": "none", "optB88-vdW": "none", "RPBE": "none", "agreement": "No functional has one.", "rev-vdW-DF2, if every adsorbate crowds every other": "none", "rev-vdW-DF2, if a metal atom can join or leave the film with one halogen, as at a kink": "none"}}